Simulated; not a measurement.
{"formula": "Sr2TiNbO6", "space_group": "P4/mmm", "property": "plasma frequency and Fermi velocity", "method": {"name": "r²SCAN+U (U = 1.4 eV on Ti)", "program": "The DFT code and BoltzTraP2 26.3.1", "known_error": "In our tests on 28 metals, its plasma frequencies missed the measured ones by 13% in the median and were mostly too high, most of all in the magnets Fe and FeSn, at 1.7 and 2.6 times the measured."}, "notes": ["BoltzTraP2 interpolated the bands from 165 irreducible k-points. The sums over the Fermi surface are at 300 K, without spin–orbit coupling. The plasma frequency is Drude's, unscreened. All electrons are taken to have one mean free path λ, which isn't calculated. Correlations that make electrons heavier are left out.", "These figures depend on the U, and this method can leave a real Mott insulator metallic.", "These are the figures of the magnetic order that is given, and can change much with that order.", "The remaining notes are on the crystal's structure and ground state.", "r²SCAN+U can choose the wrong magnetic order, or give one to a crystal that really has none."], "caution": "The crystal's structure or ground state is in some doubt; see the notes after the results.", "structure": {"cell": {"a": 3.98, "c": 7.952}, "sites": [["Sr", "2g", 0, 0, 0.2347], ["Ti", "1c", 0.5, 0.5, 0], ["Nb", "1d", 0.5, 0.5, 0.5], ["O", "2e", 0, 0.5, 0.5], ["O", "2f", 0, 0.5, 0], ["O", "2h", 0.5, 0.5, 0.2481]], "relaxed_in": "r²SCAN+U (U = 1.4 eV on Ti)", "starting_structure": "a calculated one from the Alexandria database"}, "values": {"plasma_frequency_eV": 3.48, "rms_fermi_velocity_1e5_m_per_s": 5.29, "resistivity_times_mean_free_path_1e-16_ohm_m2": 21.9, "lowest_plasma_frequency_eV": 3.44, "highest_plasma_frequency_eV": 3.5, "resistivity_times_mean_free_path_along_best_axis_1e-16_ohm_m2": 21.2, "resistivity_times_mean_free_path_along_worst_axis_1e-16_ohm_m2": 22.2, "spin_polarisation_of_current_percent": 19}, "ground_state": {"method": "r²SCAN+U", "program": "dft", "energy_above_hull_meV_per_atom": 5, "magnetic_order": "ferromagnetic", "kind_of_order_is_decided_in_this_method": false}, "notes_on_the_results": {"notes": ["The plasma frequency is 3.50 eV in the ab plane and 3.44 along c, with a root mean square of 3.48.", "The resistivity times λ is 22.2 × 10⁻¹⁶ Ω m² in the ab plane and 21.2 along c, with a harmonic mean of 21.9.", "The mean plasma frequency is 2.68 eV for the majority spin and 2.22 eV for the minority spin, which add in squares. In these sums the two spins have 0.12 and 0.09 states per eV and atom, with root-mean-square velocities of 5.43 and 5.10 × 10⁵ m/s. With one relaxation time, the current's spin polarisation is 19%, in favour of the majority spin.", "The remaining notes are on the crystal's structure and ground state.", "The crystal lies 5 meV per atom above another structure of this formula, one from Alexandria in space group C2/m.", "The magnetic order is undecided, since the lowest states are too close to rank with confidence.", "The crystal comes out as a metal with its U, which suits insulators: a U favours moments, and an order of charges or orbitals that would open a gap can be missed."]}, "run_times": {"this_property": ["r²SCAN+U single point with band energies, 3 runs (10 atoms, 810 k-points, spin-polarised): from 10 s (bands at 320 k-points) to 14 s (bands at 165 k-points) on 16 vCPUs, summing to 38 s.", "BoltzTraP2, band interpolation and Boltzmann transport, 2 runs (10 atoms, 10 bands): 5 s (65 irreducible k-points) and 6 s (165 irreducible k-points) on 4 vCPUs (AMD EPYC).", "Together these used 11 vCPU-minutes."]}}